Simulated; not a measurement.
{"property": "charge levels of a point defect", "host": "anatase TiO₂", "formula": "TiO2", "space_group": "I4_1/amd", "defect": "N on a site of O", "symbol": "N_O", "method": "The defects' values and the gaps are calculated by DFT, and not measured. The main ones are the hybrid HSE06's, with r²SCAN's beside them where those were obtained. The program is the DFT code, a plane-wave PAW code, at 420 eV, with one mean-value k-point in each supercell. In every functional the cell is held at r²SCAN's lattice, and the host's sites and the distances between them are r²SCAN's. At each charge r²SCAN relaxed many starts in the small cell (sites, bonds made or broken, spins and random moves), and the best of those in the main cell. HSE06 then relaxed the best few at the charges that might be stable, with further starts where a carrier might settle on one atom. Charged cells have Kumagai and Oba's correction (Phys. Rev. B 89, 195205), by our own code, with the static permittivity. Band edges are the perfect crystal's in the same functional, a hybrid's from a coarse mesh plus r²SCAN's change to a fine one, and they aren't shifted to the measured gap. As a check of the size, r²SCAN's lowest structures were relaxed again in the large cell. There is no spin–orbit coupling, dispersion term or vibrational energy. Each run's spin is collinear and fixed. Open shells with no net spin were tried only on dangling bonds in a covalent crystal, or where some moments had turned over by themselves. Holes on separate anions were mostly tried only with parallel spins, so their net spin is undecided.", "known_error": "Against 60 measured levels of pairs, most of them in Si and none a deep one in an oxide, this method's HSE06 missed by 0.09 eV on average and by at most 0.42, so close levels or spins may be in the wrong order, and 14 of the 60 came out metastable or at or beyond a band's edge. Against 18 measured binding energies HSE06 missed by 0.21 eV on average and by at most 0.74, nearly always binding too strongly. Other functionals' values weren't checked against measurements. Levels in wide-gap oxides and nitrides are probably less sure, since they move with the share of exact exchange. The large cell moved about 95% of r²SCAN's levels and bindings by 0.09 eV or less, though it tends to move a layered host's further. Searching 61 defects again, with three times the random moves, found a lower state in HSE06 for 5 of them, by 0.2 to 0.5 eV, and at 7 of 183 stable charges.", "definitions": "Each charge has the lowest sites, shape and spin that were found for it, so a level may join states on unlike sites. Levels are thermodynamic. Stable charges, structures and unlabelled values are HSE06's. A level at or just beyond an edge is of a localised state, and may lie inside the real gap, above all where HSE06's is too narrow. Another functional's values are for the same charges, from its own valence band, and may lie outside its own gap. They're left out where no such state was obtained in it, or its lowest isn't counted. A state isn't counted if a carrier has over 30% of its weight spread on the far half of the atoms, so shallow, hydrogen-like levels are missing, and such a donor or acceptor shows as charged across the gap. Nor is one in which the host breaks down at an extreme charge, by joining its anions with more holes than the parts bring or by further atoms leaving their sites, though most that have a milder charge's shape do count, as do most pairs with v_O at +2. Such states weren't searched in full. A state's energy is its cell's less the perfect cell's, with its electrons exchanged at the valence band's top and no reservoir for its atoms. Its nearest atoms are in Å from its middle. An atom's moment is the spin in its share of the cell, which can be a neighbour's dangling bond's. A small v is a vacancy.", "notes_with_values_in_HSE06_unless_they_name_another_method": ["Some of these results are doubtful; see the notes after them."], "band_gap_eV": {"HSE06": 3.65, "r2SCAN": 2.53}, "stable_charges_in_HSE06": [7, 5, -1], "charge_transition_levels": [{"transition": "(+7/+5)", "above_valence_band_eV": {"HSE06": 1.42, "r2SCAN": 0.59, "r2SCAN_in_the_large_cell": 0.5}, "below_conduction_band_in_HSE06_eV": 2.22}, {"transition": "(+5/-1)", "above_valence_band_eV": {"HSE06": 2.12, "r2SCAN": 1.31, "r2SCAN_in_the_large_cell": 1.31}, "below_conduction_band_in_HSE06_eV": 1.53}], "levels_of_metastable_charges_between": [{"transition": "(+7/+6)", "above_valence_band_eV": {"HSE06": 1.9, "r2SCAN": 1.02, "r2SCAN_in_the_large_cell": 0.95}, "below_conduction_band_in_HSE06_eV": 1.74}, {"transition": "(+6/+5)", "above_valence_band_eV": {"HSE06": 0.94, "r2SCAN": 0.16, "r2SCAN_in_the_large_cell": 0.05}, "below_conduction_band_in_HSE06_eV": 2.71}, {"transition": "(+5/+4)", "above_valence_band_eV": {"HSE06": 2.27, "r2SCAN": 1.37, "r2SCAN_in_the_large_cell": 1.41}, "below_conduction_band_in_HSE06_eV": 1.38}, {"transition": "(+4/+3)", "above_valence_band_eV": {"HSE06": 2.41, "r2SCAN": 1.52, "r2SCAN_in_the_large_cell": 1.49}, "below_conduction_band_in_HSE06_eV": 1.24}, {"transition": "(+3/+2)", "above_valence_band_eV": {"HSE06": 1.83, "r2SCAN": 1.21, "r2SCAN_in_the_large_cell": 1.17}, "below_conduction_band_in_HSE06_eV": 1.82}, {"transition": "(+2/+1)", "above_valence_band_eV": {"HSE06": 2.68, "r2SCAN": 1.79}, "below_conduction_band_in_HSE06_eV": 0.96}, {"transition": "(+1/0)", "above_valence_band_eV": {"HSE06": 1.83, "r2SCAN": 0.98}, "below_conduction_band_in_HSE06_eV": 1.82}, {"transition": "(0/-1)", "above_valence_band_eV": {"HSE06": 1.68, "r2SCAN": 0.99, "r2SCAN_in_the_large_cell": 1.0}, "below_conduction_band_in_HSE06_eV": 1.97}], "states": [{"method": "HSE06", "charge": 7, "stable_for_fermi_levels_eV": [0.0, 1.42], "net_spin_μB": 0, "structure": "One O lies between the sites, with 1 N at 1.20 Å, 4 O at 2.15 to 2.59 Å and 1 Ti at 2.23 Å. One N lies between the sites, with 3 O at 1.20 to 1.25 Å and 1 Ti at 2.67 Å. A 3-fold site of O is empty, 1.49 Å from the O and 2.20 Å from the N. A 3-fold site of O is empty, 1.48 Å from the O and 2.20 Å from the N. The two empty sites are 2.79 Å apart. Those two atoms are 1.20 Å apart. Of the host's other atoms, these have drawn apart: Ti–O from 1.99 to 2.62 Å, Ti–O from 1.99 to 2.62 Å, O–Ti from 1.93 to 2.78 Å and Ti–O from 1.93 to 2.77 Å.", "energy_eV": {"HSE06": 172.181}, "of_which_Kumagai_Oba_correction_eV": 1.518, "nearest_atoms": ["O 0.04 -0.04 0.00", "N -0.81 0.81 0.00", "O -2.03 0.55 0.04", "O -0.55 2.03 -0.04", "O -1.95 -1.43 -1.62", "O 1.43 1.95 1.62", "Ti 1.55 2.71 -0.02", "Ti -2.72 -1.56 0.02", "Ti 1.61 -1.61 0.00", "Ti -0.44 -1.38 -2.63", "Ti 1.38 0.44 2.63", "O 1.25 -1.39 -1.84", "O 1.40 -1.25 1.84", "Ti -2.70 2.70 0.00"], "next_state_found": {"method": "HSE06", "higher_by_eV": {"HSE06": 0.26}, "net_spin_μB": 0, "structure": "One O lies between the sites, with 1 N at 1.22 Å, 5 O at 2.15 to 2.68 Å and 1 Ti at 2.19 Å. One N lies between the sites, with 3 O at 1.22 to 1.27 Å and 1 Ti at 2.72 Å. A 3-fold site of O is empty, 1.43 Å from the O and 2.10 Å from the N. A 3-fold site of O is empty, 1.52 Å from the O and 1.95 Å from the N. The two empty sites are 2.79 Å apart. Those two atoms are 1.22 Å apart. Of the host's other atoms, these have drawn apart: Ti–O from 1.93 to 2.85 Å, Ti–O from 1.93 to 2.66 Å and Ti–O from 1.99 to 3.23 Å."}}, {"method": "HSE06", "charge": 6, "stable_for_fermi_levels_eV": null, "net_spin_μB": 1, "structure": "One N lies between the sites, with 3 O at 1.29 to 1.32 Å and 1 Ti at 2.70 Å. A 3-fold site of O is empty, 2.21 Å from the N. Of the host's other atoms, these have drawn apart: Ti–O from 1.93 to 2.62 Å and Ti–O from 1.93 to 2.85 Å. Its largest moments, in μB, are 0.48 on N, 0.17 on O, 0.14 on O and 0.13 on O.", "energy_eV": {"HSE06": 174.086}, "of_which_Kumagai_Oba_correction_eV": 1.094}, {"method": "HSE06", "charge": 5, "stable_for_fermi_levels_eV": [1.42, 2.12], "net_spin_μB": 0, "structure": "One N lies between the sites, with 2 O at 1.24 to 1.25 Å and 1 Ti at 2.70 Å. A 3-fold site of O is empty, 2.07 Å from the N. Of the host's other atoms, these have drawn apart: Ti–O from 1.99 to 2.69 Å, Ti–O from 1.93 to 2.95 Å and Ti–O from 1.99 to 2.63 Å.", "energy_eV": {"HSE06": 175.025}, "of_which_Kumagai_Oba_correction_eV": 0.769, "nearest_atoms": ["N -0.17 -1.00 0.21", "O 0.13 -2.20 0.21", "O -1.42 -0.86 0.22", "O 1.45 0.97 -1.24", "Ti 0.04 1.01 -2.37", "Ti 2.34 1.00 0.32", "O -1.62 1.06 -1.58", "Ti -2.03 1.21 0.26", "O 2.35 -0.89 0.71", "Ti -1.96 -3.02 0.20"], "next_state_found": {"method": "HSE06", "higher_by_eV": {"HSE06": 0.32}, "net_spin_μB": 0, "structure": "One N lies between the sites, with 2 O at 1.23 Å and 2 Ti at 2.52 to 2.54 Å. A 3-fold site of O is empty, 1.18 Å from the N. Of the host's other atoms, these have drawn apart: Ti–O from 1.99 to 2.74 Å and Ti–O from 1.99 to 2.73 Å."}}, {"method": "HSE06", "charge": 4, "stable_for_fermi_levels_eV": null, "net_spin_μB": 1, "structure": "One N lies between the sites, with 2 O at 1.35 to 1.36 Å and 2 Ti at 2.68 to 2.77 Å. A 3-fold site of O is empty, 1.96 Å from the N. Of the host's other atoms, these have drawn apart: Ti–O from 1.93 to 2.63 Å. Its largest moments, in μB, are 0.68 on N, 0.12 on O and 0.12 on O.", "energy_eV": {"HSE06": 177.29}, "of_which_Kumagai_Oba_correction_eV": 0.467}, {"method": "HSE06", "charge": 3, "stable_for_fermi_levels_eV": null, "net_spin_μB": 2, "structure": "One O lies between the sites, with 1 N at 1.22 Å, 3 Ti at 2.16 to 2.72 Å and 4 O at 2.56 to 2.77 Å. One N lies 0.65 Å from a 3-fold site of O, with 1 O at 1.22 Å and 3 Ti at 2.23 to 2.45 Å. A 3-fold site of O is empty, 1.11 Å from the O and 2.27 Å from the N. Those two atoms are 1.22 Å apart. Its largest moments, in μB, are 1.11 on N and 0.58 on O.", "energy_eV": {"HSE06": 179.698}, "of_which_Kumagai_Oba_correction_eV": 0.259}, {"method": "HSE06", "charge": 2, "stable_for_fermi_levels_eV": null, "net_spin_μB": 1, "structure": "One N lies 0.54 Å from a 3-fold site of O, with 1 O at 1.35 Å and 3 Ti at 1.97 to 2.69 Å. Of the host's other atoms, these have drawn apart: Ti–O from 1.93 to 2.77 Å. Its largest moments, in μB, are 0.71 on N and 0.27 on O.", "energy_eV": {"HSE06": 181.53}, "of_which_Kumagai_Oba_correction_eV": 0.133}, {"method": "HSE06", "charge": 1, "stable_for_fermi_levels_eV": null, "net_spin_μB": 0, "structure": "One N lies 0.49 Å from a 3-fold site of O, with 1 O at 1.42 Å and 3 Ti at 2.00 to 2.08 Å. One O lies between the sites, with 1 N at 1.42 Å and 3 Ti at 1.92 to 2.62 Å. A 3-fold site of O is empty, 2.39 Å from the N and 1.01 Å from the O. Those two atoms are 1.42 Å apart.", "energy_eV": {"HSE06": 184.213}, "of_which_Kumagai_Oba_correction_eV": 0.029}, {"method": "HSE06", "charge": 0, "stable_for_fermi_levels_eV": null, "net_spin_μB": 1, "structure": "One N lies on a 3-fold site of O, with 3 Ti at 1.98 to 2.07 Å and 2 O at 2.52 Å. Its largest moments, in μB, are 0.83 on N.", "energy_eV": {"HSE06": 186.039}, "of_which_Kumagai_Oba_correction_eV": 0}, {"method": "HSE06", "charge": -1, "stable_for_fermi_levels_eV": [2.12, 3.65], "net_spin_μB": 0, "structure": "One N lies on a 3-fold site of O, with 3 Ti at 1.88 to 1.90 Å.", "energy_eV": {"HSE06": 187.719}, "of_which_Kumagai_Oba_correction_eV": 0.019, "nearest_atoms": ["N 0.00 0.00 0.00", "Ti -1.83 0.00 0.39", "Ti 1.84 0.00 0.39", "Ti 0.00 0.00 -1.90", "O 1.92 0.00 -1.59", "O -1.92 0.00 -1.59"]}], "search": {"charges_tried": [-3, -2, -1, 0, 1, 2, 3, 4, 5, 6, 7, 8], "r2SCAN_relaxations_in_the_small_cell": 648, "r2SCAN_relaxations_in_the_main_cell": 93, "HSE06_relaxations": 40}, "host_crystal": {"lattice": "relaxed in r²SCAN", "primitive_cell_Å": ["-3.7778 0.0000 0.0000", "0.0000 -3.7778 0.0000", "1.8889 1.8889 4.7916"], "atoms_Å": ["Ti 0.0000 -0.9445 1.1979", "Ti -1.8889 -0.9445 3.5937", "O 0.0000 -2.8334 0.7885", "O -1.8889 0.9445 4.0031", "O 0.0000 -0.9445 3.1843", "O -1.8889 -0.9445 1.6073"], "static_permittivity_in_r2SCAN_xx_yy_zz": [57.0, 57.0, 27.0], "supercells": {"small": {"atoms": 72, "nearest_image_Å": 9.6}, "main": {"atoms": 162, "nearest_image_Å": 12.8, "matrix": [[2, -1, 2], [1, -2, -2], [4, 1, 1]], "k_point": [0.23, -0.23, -0.208]}, "large": {"atoms": 324, "nearest_image_Å": 16.5}}}, "notes_on_the_results": {"notes_with_values_in_HSE06_unless_they_name_another_method": ["N_O(+7) has more of the host's atoms off their sites than at -1, so its further carriers may be held by the rearranged host as much as by the defect.", "N_O(+7) fits a point charge poorly, so its correction may be off by 0.2 eV, by a rough estimate.", "N_O(+7) has a state in which atoms of the host have joined or left their sites, which isn't counted, whether the host or a guest holds the further holes. It would lie under the less positive charges for a Fermi level below 1.62 eV. The state that is given lies 0.39 eV above it.", "In HSE06 the host traps a hole by itself, 0.51 eV from the band's edge, so a further one that a defect holds no more than 0.05 eV deeper isn't counted."]}, "run_times": ["search of many r²SCAN relaxations, four at a time, in the small cell, 12 runs (72 atoms): 231 to 2,094 s each on 16 vCPUs (AMD EPYC).", "r²SCAN relaxation, in the main cell, 94 runs: 55 to 739 s each on 8 vCPUs (AMD EPYC).", "HSE06 band edges, in the primitive cell (6 atoms): 9 s on 32 vCPUs (AMD EPYC).", "r²SCAN band edges, in the primitive cell, 2 runs (6 atoms): 6 to 23 s each on 32 vCPUs (AMD EPYC).", "HSE06 relaxation, in the main cell, 41 runs: 6 to 25 s each on one H100.", "r²SCAN relaxation, in the large cell, 10 runs: 5 to 20 s each on one H100."]}